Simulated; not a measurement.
{"formula": "NaTiBr4", "space_group": "P2/m", "property": "relaxed structure and formation energy", "method": {"name": "r²SCAN+U+rVV10 (U = 1.4 eV on Ti)", "program": "dft", "known_error": "On oxides and halides with a U in our tests, it missed measured formation enthalpies by 0.03 eV per atom and volumes by 2% on average. Its competing phases and elements may have used any of our builds. Put on one zero, their energies agreed within 0.13 meV per atom in nine of ten, but about one magnetic run in fifty ended in another state."}, "notes": ["A learned potential took the relaxation's first steps, and DFT finished it. No distortion of lower symmetry was looked for, except any that an order of spins or orbitals brings, so the crystal may be unstable against one.", "The hull is built from a list of measured and predicted phases of these elements, in the same method. Most of those were relaxed by a learned potential and then loosely by DFT, which in a few left the potential's cell as it was.", "The energies of the metals with a U, and of O₂, F₂ and Cl₂, each have a shift that is fitted to measured formation enthalpies.", "A label such as Br1 counts that element's sites, in the structure's order.", "The formation energy is relative to bcc Na, Ti's fitted energy and solid Br₂.", "Our list of phases has no other structure of this formula, so none was compared.", "In our tests on five chlorides and bromides, the gap in r²SCAN with a U was up to 1.5 eV too narrow.", "r²SCAN+U+rVV10 can choose the wrong magnetic order, or give one to a crystal that really has none.", "A U can give moments to a compound with one d electron that really has none, as it does the metal SrVO₃, and VO₂, whose ions really pair."], "caution": "Some of these results are doubtful; see the notes after them.", "values": {"formation_energy_eV_per_atom": -1.54, "energy_above_hull_meV_per_atom": 15, "band_gap_eV": 1.95, "gap_is_direct": false, "least_direct_gap_eV": 1.97, "density_g_per_cm3": 3.82, "volume_Å3_per_atom": 28.3, "magnetic_order": "ferromagnetic", "kind_of_order_is_decided_in_this_method": false, "net_moment_μB_per_formula_unit": 1.0, "dimensions_of_bonding": 2, "is_polar": false, "nearest_neighbours_Å": {"Ti–Br": 2.54, "Na–Br": 2.89}, "neighbours": {"Na": "6 Br at 2.89 Å [NaBr₆ octahedron, angles 80 to 100°]", "Ti": "6 Br (2 at 2.54 and 4 at 2.66 Å) [TiBr₆ octahedron, angles 85 to 95°]", "Br1": "2 Ti at 2.66 Å and 1 Na at 2.89 Å", "Br2": "1 Ti at 2.54 Å and 2 Na at 2.89 Å"}, "shortest_distances_of_other_pairs_Å": {"Na–Na": 3.91, "Ti–Ti": 3.91}, "lowest_mixture_of_other_formulas": [{"formula": "TiBr3", "space_group": "P-1", "share_of_atoms": 0.667, "formation_energy_eV_per_atom": -1.432, "structure_is_from": "the Materials Project"}, {"formula": "NaBr", "space_group": "Fm-3m", "share_of_atoms": 0.333, "formation_energy_eV_per_atom": -1.8, "structure_is_from": "the Materials Project"}], "energy_above_that_mixture_meV_per_atom": 15}, "structure": {"cell": {"a": 6.166, "b": 3.91, "c": 7.045, "beta": 91.65}, "sites": [["Na", "1a", 0, 0, 0], ["Ti", "1f", 0, 0.5, 0.5], ["Br", "2m", 0.2383, 0, 0.3586], ["Br", "2n", 0.2464, 0.5, 0.7949]], "relaxed_in": "r²SCAN+U+rVV10 (U = 1.4 eV on Ti)", "before_relaxation": {"source": "a calculated one from the Alexandria database", "space_group": "P2/m", "cell": {"a": 6.845, "b": 3.95, "c": 7.252, "beta": 93.46}, "sites": [["Na", "1a", 0, 0, 0], ["Ti", "1f", 0, 0.5, 0.5], ["Br", "2m", 0.2154, 0, 0.3722], ["Br", "2n", 0.2196, 0.5, 0.7948]]}}, "notes_on_the_results": {"notes": ["Through its 6 Br, Na shares edges with 2 Na and 4 Ti. Through its 6 Br, Ti shares edges with 4 Na and 2 Ti.", "The strongest bonds, judged by their lengths, form layers, and the shortest contact between those is Br–Br at 3.74 Å.", "The magnetic order is undecided, since the lowest states are too close to rank with confidence.", "Occupations of the d shells' natural orbitals, out of 1 for each spin, with U = 1.4 eV on Ti: Ti, majority 0.99, 0.33, 0.21, 0.12, 0.11 and minority 0.25, 0.21, 0.09 × 2, 0.04.", "The electrons with a U may settle in several states, and this is the lowest that a search found in this cell.", "The band gap is indirect, from a point near k = (0.46, 0.27, −0.51) to the zone-boundary point k = (0.5, 0.5, 0). Both edges of the gap belong to the majority spin. The least direct gap within one spin lies at a point near k = (0.5, 0.31, −0.49). Here k is in the reciprocal axes of the conventional cell."]}, "run_times": {"relaxation_and_ground_state": ["The learned potential PET-MAD, first guess at the structure, which DFT may not use (6 atoms): 14 s on 4 vCPUs (Intel Xeon).", "r²SCAN+U+rVV10 single point, 21 runs: from 7 s (6 atoms, 48 k-points, light settings) to 19 s (12 atoms, 24 k-points, spin-polarised, light settings) on 4 vCPUs, summing to 4.7 min.", "r²SCAN+U+rVV10 single point, 7 runs (spin-polarised, light settings): from 4 s (24 atoms, 15 k-points) to 11 s (24 atoms, 12 k-points) on 16 vCPUs, summing to 42 s.", "r²SCAN+U+rVV10 search for the lowest filling of the orbitals, 2 runs (6 atoms, 18 k-points, spin-polarised, light settings): 17 to 69 s each on 4 vCPUs (Intel Xeon).", "r²SCAN+U+rVV10 relaxation, 5 runs (spin-polarised): from 6 s (6 atoms, 216 k-points, 2 steps) to 22 s (6 atoms, 224 k-points, 2 steps) on 16 vCPUs, summing to 69 s.", "r²SCAN+U+rVV10 single point with band energies, 3 runs (6 atoms, 224 k-points, spin-polarised): from 10 s (bands at 60 k-points) to 13 s (bands at 120 k-points) on 16 vCPUs (Intel Xeon), summing to 33 s.", "Together these used 64 vCPU-minutes."]}}